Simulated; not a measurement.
{"formula": "BaSr5Ga4", "space_group": "C2/m", "property": "electric field gradients and quadrupole couplings", "method": {"name": "r²SCAN", "program": "dft", "known_error": "In our tests on 74 crystals, none a known magnet or with a U, 83 quadrupole couplings lay typically 10% from the measured ones, but small ones can be far off, and in four salts with nearly degenerate d orbitals Fe's Mössbauer splittings were mostly 1.6 to 3 times too large."}, "notes": ["The gradients are for atoms at rest. Vzz is the tensor's principal value of largest size. A coupling is the size of eQVzz/h, for the isotope's tabulated quadrupole moment Q (Stone, IAEA, INDC(NDS)-0833, 2021). A site's number counts its element's sites in the structure's order.", "The gradients are those of the magnetic state, whose order, uneven filling of the orbitals or slight distortion can give a site a gradient or an asymmetry that the structure's symmetry forbids. Where it makes a site's atoms differ, the largest is given. An NQR line leaves out the hyperfine field of that order, which would split it."], "caution": "Some of these results are doubtful; see the notes after them.", "values": {"sites": {"Ba": {"Vzz_1e21_V_per_m2": 12.1, "asymmetry": 0.92, "isotope": "137Ba", "quadrupole_coupling_size_MHz": 69.0, "highest_NQR_line_MHz": 39.1}, "Sr1": {"Vzz_1e21_V_per_m2": 8.59, "asymmetry": 0.38, "isotope": "87Sr", "quadrupole_coupling_size_MHz": 63.4, "highest_NQR_line_MHz": 10.4}, "Sr2": {"Vzz_1e21_V_per_m2": -3.86, "asymmetry": 0.56, "isotope": "87Sr", "quadrupole_coupling_size_MHz": 28.4, "highest_NQR_line_MHz": 4.62}, "Sr3": {"Vzz_1e21_V_per_m2": -4.27, "asymmetry": 0.41, "isotope": "87Sr", "quadrupole_coupling_size_MHz": 31.5, "highest_NQR_line_MHz": 5.18}, "Ga1": {"Vzz_1e21_V_per_m2": -8.09, "asymmetry": 0.04, "Vzz_axis": "along c", "isotope": "69Ga", "quadrupole_coupling_size_MHz": 33.5, "highest_NQR_line_MHz": 16.7}, "Ga2": {"Vzz_1e21_V_per_m2": -1.52, "asymmetry": 0.86, "Vzz_axis": "at 16° to its shortest bond (to Sr)", "isotope": "69Ga", "quadrupole_coupling_size_MHz": 6.27, "highest_NQR_line_MHz": 3.5}}}, "structure": {"cell": {"a": 16.443, "b": 5.413, "c": 8.09, "beta": 92.54}, "sites": [["Ba", "2a", 0, 0, 0], ["Sr", "2c", 0, 0, 0.5], ["Sr", "4i", 0.3319, 0, 0.4914], ["Sr", "4i", 0.3345, 0, 0.9923], ["Ga", "4i", 0.1617, 0, 0.7517], ["Ga", "4i", 0.4893, 0, 0.2676]], "relaxed_in": "r²SCAN", "starting_structure": "a calculated one from the Alexandria database"}, "ground_state": {"method": "r²SCAN", "program": "dft", "energy_above_hull_meV_per_atom": 113, "magnetic_order": "ferromagnetic", "kind_of_order_is_decided_in_this_method": false}, "notes_on_the_results": {"notes": ["By Löwdin's projections, Ga1's p orbital along the axis of Vzz holds 0.98 electrons, and the two across it 0.71 each on average; Ga2's p orbital along the axis of Vzz holds 0.79 electrons, and the two across it 0.70 each on average. These counts move charge from anions to cations, so they compare only between sites with like neighbours, and to about 0.03 electron. In our tests such counts followed large changes of a gradient, but not always those of about 10%.", "At Ba, Sr1, Sr2 and Sr3, a coarser mesh of k-points may change the gradient by up to a quarter, or by 0.04 × 10²¹ V/m² where it is small.", "Where the asymmetry is near 1, Vzz's sign and axis say little.", "The remaining notes are on the crystal's structure and ground state.", "The magnetic order is undecided, since no order with opposed spins was tried. DFT often gives a metal weak moments that the real one lacks, so this one's may not be real."]}, "run_times": {"this_property": ["r²SCAN single point with electric field gradients, 2 runs (10 atoms, spin-polarised): 97 s (540 k-points) and 3.8 min (1,200 k-points) on 16 vCPUs.", "r²SCAN single point (10 atoms, 240 k-points, spin-polarised): 40 s on 16 vCPUs (AMD EPYC).", "Together these used 97 vCPU-minutes."]}}